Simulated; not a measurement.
{"formula": "Ba(OH)Br·2H2O", "space_group": "P4/nmm", "property": "orbital make-up of the electronic states", "method": {"name": "r²SCAN+rVV10, with Löwdin's projections of the states", "program": "our DFT code", "known_error": "In our tests on 61 crystals, our DFT code and VASP agreed within 0.05 eV on a centre and 1 point on a share nine times in ten, but another choice of orbitals often changes a share by 10 to 60% of itself, and typically moves a centre by 0.1 eV, or by 0.3 for an early metal's d and 0.7 for a metal's p."}, "notes": ["Our DFT code projects the states on free atoms' orbitals, made orthogonal by Löwdin's method, and our own script averages over energy, so counts and shares are approximate.", "A shell's centre is the mean energy of the middle 80% of its filled states, over all its element's atoms, and its marks are the means around their 10% and 90% points. Its count includes its share of the bonds, so a formally empty shell has one too.", "What a shell has below the lowest energy that is counted, as in the 2s bands of N, O and F, is left out, so its count can be short.", "Energies are from the valence-band top, and states are counted down to −12 eV, or −17 for Ba 5p. A shell may have gaps between its marks, so its centre is a mean and needn't be a level. Weight in a distant band can pull a mark far out, and the centre too.", "The shares of the highest filled and the lowest empty state are means over any states that are degenerate with them. Those within 0.3 eV can differ, since a flatter band nearby can outweigh that state.", "The rest of the states lies in shells that aren't named, such as most elements' outer s, or in no orbital, as between the atoms. Most metals' empty p shells aren't projected on, so their neighbours' counts and shares take in part of that weight.", "The empty d shell of Ba is projected on for the shares, and not for the counts.", "The d shell of Ba is wide enough to take in part of the neighbours' states, so its weight in the filled states can be too high.", "These states are calculated without spin–orbit coupling, which would split Ba 5p and Br 4p.", "The remaining notes are on the crystal's structure and ground state.", "The gap in r²SCAN+rVV10 is typically 20 to 30% too narrow, by our tests."], "values": {"filled_shells": {"Ba 5p": {"electrons_per_atom": 6.0, "centre_eV": -10.35, "lower_mark_eV": -10.5, "upper_mark_eV": -9.9}, "O 2p": {"electrons_per_atom": 5.1, "centre_eV": -2.67, "lower_mark_eV": -6.9, "upper_mark_eV": -0.3}, "H 1s": {"electrons_per_atom": 0.4, "centre_eV": -5.99, "lower_mark_eV": -7.4, "upper_mark_eV": -3.3}, "Br 4p": {"electrons_per_atom": 5.8, "centre_eV": -0.8, "lower_mark_eV": -1.6, "upper_mark_eV": -0.2}}, "shares_within_0.3_eV_of_the_valence_band_top_percent": {"O 2p": 66, "Br 4p": 31, "Ba 5d": 1, "the rest": 1}, "shares_within_0.3_eV_of_the_conduction_band_bottom_percent": {"Ba 5d": 72, "O 2p": 3, "H 1s": 2, "Br 4p": 1, "the rest": 22}, "shares_of_the_highest_filled_state_percent": {"O 2p": 65, "Br 4p": 33, "the rest": 2}, "shares_of_the_lowest_empty_state_percent": {"Ba 5d": 78, "O 2p": 3, "the rest": 19}}, "structure": {"origin_choice": 2, "cell": {"a": 4.551, "c": 11.561}, "sites": [["Ba", "2c", 0.25, 0.25, 0.1933], ["O", "2c", 0.25, 0.25, 0.5614], ["O", "4f", 0.75, 0.25, 0.331], ["H", "2c", 0.25, 0.25, 0.4783], ["H", "8i", 0.25, 0.5707, 0.6178], ["Br", "2c", 0.25, 0.25, 0.9015]], "relaxed_in": "r²SCAN+rVV10", "starting_structure": "a measured one, of the deuterated compound, from the Crystallography Open Database"}, "ground_state": {"method": "r²SCAN+rVV10", "program": "our DFT code", "energy_above_hull_meV_per_atom": 0, "magnetic_order": "none"}, "notes_on_the_results": {"notes": ["The highest energy at which Ba 5p holds most of the states is −10.17 eV, and the next band begins 2.45 eV above that."]}, "run_times": {"this_property": ["Our DFT code, r²SCAN+rVV10 single point with density of states, 2 runs (20 atoms, 108 k-points, 720-point k-mesh for the density of states): 11 to 13 s each on 16 vCPUs (AMD EPYC).", "Of these, the runs added for the analysis of the shells (methods run: r²SCAN+rVV10) used 3.5 vCPU-minutes.", "Of these, the runs added for the analysis of the band edges (methods run: r²SCAN+rVV10) used 2.9 vCPU-minutes.", "A calculation may also rest on runs that weren't added for it."]}}